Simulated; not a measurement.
{"formula": "PtAg2Zn6", "space_group": "C2/c", "property": "Bader charges", "method": {"name": "r²SCAN, with Bader's analysis of the density", "program": "our DFT code", "known_error": "In our tests on over 100 crystals, our DFT code's and VASP's mean charges of an element differed by 0.01 e in the median, and by about 0.3 e at most, in perchlorates, where our DFT code's match a calculation with all the electrons."}, "notes": ["Sites are numbered by element in the order of the structure's list, and are given only where an element's atoms differ by 0.05 e or more.", "A Bader charge is not an oxidation state: in a salt it's usually smaller, and in an alloy it also counts how the atoms share the space.", "Our own script averages the atoms' charges, and gives any maximum of the density on a bond between two like atoms of a non-metal or metalloid to those atoms.", "Electrons between the atoms, as in an electride, count as an atom's unless the density has a maximum there.", "The values leave out spin–orbit coupling."], "values": {"mean_charges_e": {"Pt": -1.04, "Ag": -0.32, "Zn": 0.28}, "charges_of_unlike_sites_e": {"Zn1": 0.25, "Zn2": 0.36, "Zn3": 0.23}, "mean_basin_volumes_Å3": {"Pt": 20.2, "Ag": 17.9, "Zn": 13.0}}, "structure": {"cell": {"a": 12.715, "b": 9.13, "c": 4.657, "beta": 97.92}, "sites": [["Pt", "4e", 0, 0.1365, 0.25], ["Ag", "8f", 0.1723, 0.3796, 0.0737], ["Zn", "8f", 0.0544, 0.3749, 0.5269], ["Zn", "8f", 0.1041, 0.118, 0.8034], ["Zn", "8f", 0.2123, 0.1294, 0.3699]], "relaxed_in": "r²SCAN", "starting_structure": "a calculated one from the Alexandria database"}, "ground_state": {"method": "r²SCAN", "program": "our DFT code", "energy_above_hull_meV_per_atom": 68, "magnetic_order": "none"}, "run_times": {"this_property": ["Our DFT code, r²SCAN single point with Bader charges (18 atoms, 384 k-points): 45 s on 16 vCPUs (Intel Xeon)."]}}